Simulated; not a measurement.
{"film": "amorphous InGaZnO₄ of low density (5.53 g/cm³)", "defect": "an oxygen vacancy", "method": "Plane-wave PAW DFT in VASP 6.6.1, with the potentials In_d, Ga_d_GW, Zn, O and H, at 450 eV, in a periodic amorphous cell of about 72 metal atoms, made self-consistent at the one k-point (¼, ¼, ¼). Each run begins with a rough one in PBEsol, which in a charged cell gives a BRMIX warning, as it starts from neutral atoms. Every run is a single point at a structure that r²SCAN relaxed in our DFT code, in a cell that a learned potential had quenched. A defect's structure is a minimum from a search about one site. It needn't be the lowest there, nor its charge the stable one. The cell has one defect for about 100 O, and a uniform background cancels any charge. Its O are matched to the perfect film's by the least movement, which also names any vacant site, and a distance from the defect is from the nearest of that site and its H. The O K edge is the absorption of X-rays by one O's 1s electron, in the dipole approximation, as the mean of three polarisations. The cell is made self-consistent, without spin, with a whole 1s electron or half of one taken from that O and from the cell, in the meta-GGA r²SCAN or LAK. With that density held, the empty levels are found at four special k-points. A line's energy is its level, plus the cost in total energy of the whole hole in the same functional, plus one constant for each method, which puts crystalline ZnO's highest peak at 537.6 eV, the median of seven published spectra, which span 1.1 eV. Lines are Gaussians, 1 eV wide at half height, and there are no vibrations or excitations of a second electron. Everything is for 528 to 548 eV. The edge is where the cross-section first reaches 0.25 Mb, the mean energy is weighted by it, and a peak is a maximum that stands out by 3% of the highest. An initial-state shift is the depth of r²SCAN's 1s level with no hole, less the mean in the perfect cell. For that, the levels of the half of the atoms that lie furthest from the defect are aligned with the perfect cell's. The O is the hydroxyl's, or at a vacancy the one within 4 Å whose level the vacancy changes most, up or down. It's compared with the O at the same site of the perfect film. A film's spectrum would be the mean over all its O. In, Ga and Zn count as bonded to O within 2.65, 2.35 and 2.5 Å, and to H within 2.45, 2.2 and 2.25, and H to O within 1.3.", "film's_making": "The film is modelled by 8 cubic, periodic and stoichiometric cells of 168 atoms, with no surface and no hydrogen of their own. A learned potential cooled each from a melt, at 10 K/ps from 1,900 to 700 K, in a swollen box that it then released, which left it less dense, with wider voids. r²SCAN relaxed the cells to zero pressure, though a cube keeps a shear stress of about 1 GPa, and aged them: it put a vacancy (neutral, and +2) or a proton at each O, or a hydride beside each metal atom, relaxed, undid that and relaxed again, and kept any form that was over 0.04 eV lower with no O–O or metal–metal bond. A wider search can still find lower ones. A sputtered or ALD film isn't made so, and its structure may differ.", "known_errors": "At three sites in r²SCAN with a whole hole, a 3×3×3 mesh in place of the four k-points changed the cross-section by 1% on average, and moved the edge and peaks by at most 0.1 eV, though a faint peak can come or go. No larger cell was tried, and no second code has repeated a spectrum.", "lab_check": "Six measured peaks of crystalline β-Ga₂O₃, In₂O₃ and Mg(OH)₂ were compared with our nearest ones. On the scale that we had fixed beforehand, from the highest peaks of ZnO and MgO, r²SCAN's with a whole hole were 1.0 eV off on average, or 30% of the peaks' spacing, which misses our bar of 15%. That matched different peaks of MgO, so after seeing the spectra we set the scale here on ZnO alone. On it the miss is 0.5 eV (15%) with a whole hole in either functional, which is no fresh test. Half a hole does as well on the oxides, but gives no separate first peak in the hydroxide. The heights weren't checked, and we found no measured spectrum of a film like these or of a defect.", "series": "O K edges: oxygen vacancies in amorphous InGaZnO₄ of low density (5.53 g/cm³)", "cell": {"name": "cell 1, site 145", "atoms_with_no_defect": "In24 Ga24 Zn24 O96", "side_Å": 13.11, "film's_density_g/cm³": 5.53}, "charge": "0", "metals_about_the_vacant_site_in_the_perfect_film": "In3Ga", "atoms_within_4_Å_of_the_defect_or_described_below,_by_their_numbers_in_this_cell,_xyz_in_Å": "the vacant site: 0.00 0.00 0.00; O 91: -1.60 -0.61 0.14; In 3: -0.24 -1.91 1.02; Ga 28: -1.56 -0.05 -1.57; O 99: 1.45 1.43 0.97; In 13: 0.44 2.24 -0.64; In 8: 2.42 -1.33 0.14; O 121: 1.64 1.05 -2.02; O 147: -1.04 1.69 -2.04; O 162: -0.42 -1.07 -2.64; O 84: -0.60 -0.74 2.83; In 18: 0.70 0.91 2.81; Zn 48: 1.58 -0.75 -2.86; Zn 51: -3.42 -0.95 0.74; O 106: -1.29 3.48 0.03; O 158: -0.68 2.41 2.86; O 95: 3.84 0.23 0.04; O 90: 2.91 -1.83 -1.89; O 101: -3.27 0.06 -2.20; O 163: 2.39 -0.58 3.13; Zn 64: 0.36 1.64 -3.62", "O": "atom 91", "is": "the most changed O within 4 Å", "neighbours_(and_how_many_O_each_metal_has)": "Ga at 1.80 Å (4 O), Zn at 1.95 Å (4 O), In at 2.08 Å (3 O)", "from_the_defect_Å": 1.72, "in_the_perfect_film": "Zn at 1.91 Å (4 O), Ga at 1.94 Å (5 O), In at 2.06 Å (5 O)", "moved_from_there_Å": 1.14, "initial-state_shift_in_r²SCAN_eV": 0.39, "of_which_the_change_from_the_perfect_film_eV": 0.78, "absorption_in_the_perfect_film": {"cross-section_in_Mb_at_every_0.5_eV_from_528_eV": {"r²SCAN, whole hole": "0.00 0.00 0.00 0.00 0.02 0.09 0.21 0.31 0.44 0.61 0.69 0.74 0.79 0.88 0.82 0.64 0.55 0.51 0.49 0.51 0.62 0.81 0.96 0.83 0.63 0.53 0.55 0.58 0.50 0.40 0.36 0.37 0.38 0.37 0.35 0.35 0.40 0.43 0.40 0.36 0.35", "r²SCAN, half a hole": "0.00 0.00 0.00 0.01 0.05 0.13 0.24 0.34 0.46 0.57 0.67 0.77 0.86 0.93 0.86 0.76 0.67 0.57 0.53 0.60 0.74 0.94 1.05 0.96 0.79 0.72 0.78 0.75 0.60 0.49 0.46 0.47 0.46 0.43 0.41 0.44 0.48 0.47 0.43 0.40 0.40", "LAK, whole hole": "0.00 0.00 0.00 0.00 0.04 0.12 0.23 0.33 0.47 0.60 0.67 0.73 0.77 0.81 0.75 0.60 0.52 0.49 0.48 0.53 0.65 0.83 0.92 0.77 0.59 0.50 0.51 0.53 0.46 0.39 0.35 0.36 0.38 0.37 0.34 0.34 0.40 0.42 0.39 0.35 0.34"}, "peaks_in_eV_(and_Mb)": {"r²SCAN, whole hole": "534.6 (0.89), 539.0 (0.96), 541.4 (0.58), 546.5 (0.43)", "r²SCAN, half a hole": "534.5 (0.93), 539.0 (1.05), 541.1 (0.79), 546.1 (0.49)", "LAK, whole hole": "534.5 (0.81), 538.9 (0.92), 541.4 (0.53), 544.0 (0.38), 546.4 (0.42)"}, "edge_eV": {"r²SCAN, whole hole": 531.18, "r²SCAN, half a hole": 531.05, "LAK, whole hole": 531.11}, "mean_energy_eV": {"r²SCAN, whole hole": 538.65, "r²SCAN, half a hole": 538.84, "LAK, whole hole": 538.59}}, "absorption_with_the_defect": {"cross-section_in_Mb_at_every_0.5_eV_from_528_eV": {"r²SCAN, whole hole": "0.00 0.00 0.00 0.00 0.00 0.00 0.03 0.14 0.29 0.36 0.44 0.66 0.88 0.96 0.93 0.94 1.13 1.13 0.87 0.70 0.61 0.53 0.51 0.52 0.49 0.42 0.38 0.38 0.42 0.51 0.57 0.54 0.44 0.35 0.32 0.30 0.30 0.31 0.34 0.37 0.38", "r²SCAN, half a hole": "0.00 0.00 0.00 0.00 0.00 0.02 0.09 0.21 0.28 0.35 0.47 0.60 0.70 0.76 0.82 1.00 1.23 1.25 1.14 1.04 0.86 0.71 0.70 0.71 0.63 0.52 0.46 0.47 0.56 0.65 0.70 0.63 0.50 0.43 0.38 0.36 0.35 0.37 0.40 0.42 0.42", "LAK, whole hole": "0.00 0.00 0.00 0.00 0.00 0.00 0.04 0.18 0.31 0.36 0.49 0.72 0.86 0.89 0.89 0.94 1.11 1.05 0.80 0.66 0.57 0.49 0.50 0.51 0.47 0.41 0.37 0.38 0.43 0.50 0.54 0.52 0.43 0.35 0.32 0.31 0.31 0.32 0.35 0.36 0.36"}, "peaks_in_eV_(and_Mb)": {"r²SCAN, whole hole": "534.6 (0.96), 536.2 (1.18), 543.1 (0.57)", "r²SCAN, half a hole": "536.2 (1.27), 543.0 (0.70)", "LAK, whole hole": "536.2 (1.13), 543.1 (0.54)"}, "edge_eV": {"r²SCAN, whole hole": 531.84, "r²SCAN, half a hole": 531.75, "LAK, whole hole": 531.72}, "mean_energy_eV": {"r²SCAN, whole hole": 538.65, "r²SCAN, half a hole": 538.93, "LAK, whole hole": 538.61}}, "change_from_the_perfect_film_eV": {"edge": {"r²SCAN, whole hole": 0.66, "r²SCAN, half a hole": 0.69, "LAK, whole hole": 0.61}, "mean energy": {"r²SCAN, whole hole": 0.0, "r²SCAN, half a hole": 0.1, "LAK, whole hole": 0.02}}, "run_times": ["r²SCAN ground state, with core levels and field gradients, in VASP, 2 runs (167 to 168 atoms): 587 to 1,008 s each on 16 vCPUs (AMD EPYC, Intel Xeon).", "r²SCAN single point with a core hole, and its absorption at that density, in VASP, 2 runs (167 to 168 atoms): 2,389 to 3,278 s each on 16 vCPUs (AMD EPYC).", "r²SCAN single point with half a core hole, and its absorption at that density, in VASP, 2 runs (167 to 168 atoms): 1,590 to 1,886 s each on 16 vCPUs (Intel Xeon).", "LAK single point with a core hole, and its absorption at that density, in VASP, 2 runs (167 to 168 atoms): 2,230 to 3,824 s each on 16 vCPUs (AMD EPYC, Intel Xeon).", "LAK ground state, with core levels and field gradients, in VASP, 2 runs (167 to 168 atoms): 856 to 863 s each on 16 vCPUs (AMD EPYC)."]}